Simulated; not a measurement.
{"formula": "CdF2", "space_group": "Fm-3m", "property": "a first look at the phonon spectrum and its stability", "method": {"name": "harmonic phonons in a learned potential, starting from the crystal as relaxed in r²SCAN", "program": "the learned potential PET-OMat", "settings": {"potential": "PET-OMat"}, "run_in": "PET-OMat", "by_quantity": ["standard entropy: PET-OMat, harmonic, on a structure that the potential relaxed and DFT didn't, at 298 K", "heat capacity: PET-OMat, harmonic, at constant volume, on a structure that the potential relaxed and DFT didn't, at 298 K", "highest phonon at Γ without LO–TO splitting: PET-OMat, harmonic, on a structure that the potential relaxed and DFT didn't"], "in_general": "The potential, and not DFT, relaxes the crystal. Force constants come from moving each atom in a supercell. A potential has no electric fields or spins, so the LO–TO splitting is missing. In PET-MAD, 14 of 217 non-magnetic crystals known at room temperature have imaginary modes, and nine in ten of the stable ones' entropies lie within 8% of measured ones (CRC Handbook; Robie and Hemingway, 1995). The potential gives the forces, and no DFT is run. Our own scripts relax the crystal, and find the force constants and frequencies at the calculated wavevectors. phonopy interpolates, and the scripts sum over its modes."}, "notes": ["Dispersion: every mode's frequency in cm⁻¹ along three lines from Γ, in the reciprocal axes of the conventional cell, up to the wave that doubles the primitive cell. A point with * is interpolated."], "values": {"has_no_imaginary_phonon_by_a_learned_potential": true, "lowest_optical_phonon_at_Γ_(negative_if_imaginary)_by_a_learned_potential_in_cm⁻¹": 198, "highest_phonon_at_Γ_without_the_LO_shift_by_a_learned_potential_in_cm⁻¹": 285, "lowest_phonon_among_the_waves_that_double_the_cell_(negative_if_imaginary)_by_a_learned_potential_in_cm⁻¹": 61, "most_imaginary_phonon_(negative_or_0_if_there_is_none)_by_a_learned_potential_in_cm⁻¹": 0, "top_of_the_phonon_spectrum_by_a_learned_potential_in_cm⁻¹": 379, "mean_phonon_frequency_by_a_learned_potential_in_cm⁻¹": 202, "ratio_of_the_lowest_phonon_gap's_upper_edge_to_its_lower_(1_if_there_is_no_gap)_by_a_learned_potential": 1, "zero-point_energy_by_a_learned_potential_in_meV_per_atom": 37.5, "vibrational_entropy_at_298_K_by_a_learned_potential_in_J/(K·mol_of_atoms)": 30.3, "harmonic_heat_capacity_at_298_K_by_a_learned_potential_in_J/(K·mol_of_atoms)": 22.7}, "structure": {"cell": {"a": 5.388}, "sites": [["Cd", "4a", 0, 0, 0], ["F", "8c", 0.25, 0.25, 0.25]], "relaxed_in": "r²SCAN", "starting_structure": "a measured one from the Crystallography Open Database"}, "notes_on_the_results": {"notes": ["Harmonic phonons in the learned potential PET-OMat, which learned PBE, from moving each atom in a supercell at least 15 Å across. The potential itself relaxed the crystal, to 13.80 Å³ per atom, and every value here is for that structure, which DFT didn't relax. The potential has no electric fields, so a polar insulator's LO–TO splitting is missing, and the top of its spectrum may be too low.", "Stability: no mode is imaginary at the wavevectors that were calculated, and the interpolation finds none between them, though it can miss a weak instability to a uniform strain.", "At Γ the optical modes are at 198 (×3) and 285 (×3) cm⁻¹. The whole spectrum's top is 379 cm⁻¹.", "On the zone's boundary, where a wave doubles the cell, the lowest mode at each point is 61 cm⁻¹ at X and 77 cm⁻¹ at L. The softest has 100% of its kinetic energy on F, and moves the atoms mostly along the wavevector. F moves furthest.", "The spectrum has no gap wider than 6 cm⁻¹.", "The mean frequency is 202 cm⁻¹. By element it is 118 for Cd and 243 for F. At 298 K the root-mean-square displacement along one axis is 0.097 Å for Cd and 0.123 Å for F.", "The zero-point energy is 37.5 meV per atom, and the vibrational free energy, with it, is −9 meV per atom at 298 K, −133 at 600 K and −356 at 1000 K. At 298 K the entropy is 30.3 and the heat capacity at constant volume 22.7 J/(K·mol of atoms), which is 91% of 3R. These leave out anharmonicity, thermal expansion and any part of the electrons or spins.", "Along (ζ, 0, 0), ζ = 0: 0 (×3), 198 (×3), 285 (×3); ζ = 1/4*: 23 (×2), 72, 195 (×2), 266, 285, 293 (×2); ζ = 1/2: 48 (×2), 132, 167 (×2), 211, 310 (×2), 367; ζ = 3/4*: 75 (×2), 129, 131 (×2), 170, 324 (×2), 379; ζ = 1: 61, 96 (×2), 115 (×2), 180, 330 (×2), 377.", "Along (ζ, ζ, 0), ζ = 0: as above; ζ = 1/4*: 38, 51, 89, 192, 218, 266, 282, 290, 326; ζ = 1/2: 80, 81, 140, 149, 220, 250, 270, 306, 352; ζ = 3/4*: 74, 94, 123, 156, 161, 180, 314, 320, 367; ζ = 1: 61, 96 (×2), 115 (×2), 180, 330 (×2), 377.", "Along (ζ, ζ, ζ), ζ = 0: as above; ζ = 1/8*: 30 (×2), 56, 202 (×2), 258, 283 (×2), 293; ζ = 1/4: 56 (×2), 105, 211 (×2), 277 (×2), 282, 343; ζ = 3/8*: 72 (×2), 143, 223 (×2), 268 (×2), 279, 343; ζ = 1/2: 77 (×2), 160, 233 (×2), 260 (×2), 276, 323."]}, "run_times": {"this_calculation": ["The learned potential PET-OMat, relaxation, and finite-displacement phonons in a supercell (192 atoms, 18 displacements): 21 s on 4 vCPUs (AMD EPYC).", "phonopy, phonon spectrum and thermal properties from given force constants (3 atoms): 1 s on 4 vCPUs (Intel Xeon).", "phonopy, phonon dispersion from given force constants (3 atoms): 1 s on 4 vCPUs (Intel Xeon).", "Together these used 92 vCPU-seconds."]}}